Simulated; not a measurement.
{"series": "Substitutes for Ge, and its vacancy, at the 90° Shockley partial (double period) in Ge", "what_changes": "the defect", "about": "These values are gathered from the members' own records, and the series may have further members that aren't given here. A pair of members is compared in the methods that have both. The methods disagree on it if two put it in opposite orders, each by more than any stated margin, and it's otherwise too close to tell if one is within that margin. Signs are counted likewise. A percentage is null where the mean size is within the margin. Agreement between methods doesn't show that they're right.", "quantities": [{"quantity": "the binding energy at the best place found, with the Fermi level at mid-gap unless a note says otherwise, in eV (positive for attraction)", "methods_and_checks": ["Plane-wave PAW DFT, on periodic arrays of dislocations 1 to 4 nm apart. r²SCAN relaxed the structures, and the other methods are single points. This kind of calculation missed its small check against measurements. In Si, r²SCAN binds neutral O 44% and neutral B 90% more strongly than measured, and neutral Au 53% more weakly, though measurements average over sites. A weaker check of sites, mostly against images of nitride alloys, passed with 9 of 10: in eight cases in GaN, AlN and diamond (four from one experiment) r²SCAN puts the solute on the observed side of the core, as its size alone would, and in GaN it picks the dislocation that gathers more Al, but not the one that gathers more Mg. Binding energies in other hosts, and the charge levels, are unchecked."], "members": [{"member": "vacancy", "note": "Its charge is −1 at the core and −2 in the perfect crystal. Its record lists doubts.", "r²SCAN": 1.47, "HSE06": 1.57, "dielectric-dependent r²SCAN hybrid": 1.55}, {"member": "B", "note": "Its charge is −1 at the core and −1 in the perfect crystal. Its record lists doubts.", "r²SCAN": 0.36, "HSE06": 0.38, "dielectric-dependent r²SCAN hybrid": 0.37}, {"member": "C", "note": "Its record lists doubts.", "r²SCAN": 0.78, "HSE06": 0.83, "dielectric-dependent r²SCAN hybrid": 0.81}, {"member": "N", "note": "Its charge is −1 at the core and −1 in the perfect crystal. Its record lists doubts.", "r²SCAN": 1.28, "HSE06": 1.35, "dielectric-dependent r²SCAN hybrid": 1.32}, {"member": "Al", "note": "Its charge is −1 at the core and −1 in the perfect crystal. Its record lists doubts.", "r²SCAN": 0.32, "HSE06": 0.34, "dielectric-dependent r²SCAN hybrid": 0.34}, {"member": "Si", "note": "Its record lists doubts.", "r²SCAN": 0.08, "HSE06": 0.08, "dielectric-dependent r²SCAN hybrid": 0.08}, {"member": "P", "note": "Its charge is +1 at the core and +1 in the perfect crystal. Its record lists doubts.", "r²SCAN": 0.38, "HSE06": 0.39, "dielectric-dependent r²SCAN hybrid": 0.38}, {"member": "S", "note": "Its charge is 0 at the core and +1 in the perfect crystal. Its record lists doubts.", "r²SCAN": 1.42, "HSE06": 1.49, "dielectric-dependent r²SCAN hybrid": 1.45}, {"member": "Ti", "note": "Its charge is −1 at the core and −1 in the perfect crystal. Its record lists doubts.", "r²SCAN": 1.3, "HSE06": 1.27, "dielectric-dependent r²SCAN hybrid": 1.26}, {"member": "Cr", "note": "Its charge is −1 at the core and −1 in the perfect crystal. Its record lists doubts.", "r²SCAN": 1.12, "HSE06": 1.21, "dielectric-dependent r²SCAN hybrid": 1.11}, {"member": "Mn", "note": "Its charge is −1 at the core and −2 in the perfect crystal. Its record lists doubts.", "r²SCAN": 1.1, "HSE06": 1.03, "dielectric-dependent r²SCAN hybrid": 1.07}, {"member": "Fe", "note": "Its charge is −1 at the core and −1 in the perfect crystal. Its record lists doubts.", "r²SCAN": 0.71, "HSE06": 0.77, "dielectric-dependent r²SCAN hybrid": 0.66}, {"member": "Co", "note": "Its charge is −1 at the core and −2 in the perfect crystal. Its record lists doubts.", "r²SCAN": 0.71, "HSE06": 0.8, "dielectric-dependent r²SCAN hybrid": 0.75}, {"member": "Ni", "note": "Its charge is −2 at the core and −1 in the perfect crystal. Its record lists doubts.", "r²SCAN": 0.87, "HSE06": 1.06, "dielectric-dependent r²SCAN hybrid": 0.9}, {"member": "Cu", "note": "Its charge is −1 at the core and −2 in the perfect crystal. Its record lists doubts.", "r²SCAN": 1.12, "HSE06": 1.24, "dielectric-dependent r²SCAN hybrid": 1.16}, {"member": "Zn", "note": "Its charge is −2 at the core and −2 in the perfect crystal. Its record lists doubts.", "r²SCAN": 0.49, "HSE06": 0.56, "dielectric-dependent r²SCAN hybrid": 0.52}, {"member": "Ga", "note": "Its charge is −1 at the core and −1 in the perfect crystal. Its record lists doubts.", "r²SCAN": 0.24, "HSE06": 0.28, "dielectric-dependent r²SCAN hybrid": 0.26}, {"member": "As", "note": "Its charge is +1 at the core and +1 in the perfect crystal. Its record lists doubts.", "r²SCAN": 0.22, "HSE06": 0.23, "dielectric-dependent r²SCAN hybrid": 0.22}, {"member": "Se", "note": "Its charge is 0 at the core and +1 in the perfect crystal. Its record lists doubts.", "r²SCAN": 1.13, "HSE06": 1.16, "dielectric-dependent r²SCAN hybrid": 1.14}, {"member": "Pd", "note": "Its charge is −2 at the core and 0 in the perfect crystal. Its record lists doubts.", "r²SCAN": 0.98, "HSE06": 1.25, "dielectric-dependent r²SCAN hybrid": 1.08}, {"member": "Ag", "note": "Its charge is −1 at the core and −1 in the perfect crystal. Its record lists doubts.", "r²SCAN": 1.3, "HSE06": 1.44, "dielectric-dependent r²SCAN hybrid": 1.36}, {"member": "In", "note": "Its charge is −1 at the core and −1 in the perfect crystal. Its record lists doubts.", "r²SCAN": 0.61, "HSE06": 0.63, "dielectric-dependent r²SCAN hybrid": 0.62}, {"member": "Sn", "note": "Its record lists doubts.", "r²SCAN": 0.36, "HSE06": 0.36, "dielectric-dependent r²SCAN hybrid": 0.37}, {"member": "Sb", "note": "Its charge is +1 at the core and +1 in the perfect crystal. Its record lists doubts.", "r²SCAN": 0.23, "HSE06": 0.21, "dielectric-dependent r²SCAN hybrid": 0.23}, {"member": "Te", "note": "Its charge is +1 at the core and +2 in the perfect crystal. Its record lists doubts.", "r²SCAN": 0.79, "HSE06": 0.74, "dielectric-dependent r²SCAN hybrid": 0.8}, {"member": "Hf", "note": "Its record lists doubts.", "r²SCAN": 1.3, "HSE06": 1.36, "dielectric-dependent r²SCAN hybrid": 1.27}, {"member": "W", "note": "Its charge is −1 at the core and 0 in the perfect crystal. Its record lists doubts.", "r²SCAN": 0.92, "HSE06": 1.01, "dielectric-dependent r²SCAN hybrid": 0.88}, {"member": "Pt", "note": "Its charge is −2 at the core and 0 in the perfect crystal. Its record lists doubts.", "r²SCAN": 0.86, "HSE06": 1.11, "dielectric-dependent r²SCAN hybrid": 0.96}, {"member": "Au", "note": "Its charge is −1 at the core and −1 in the perfect crystal. Its record lists doubts.", "r²SCAN": 1.29, "HSE06": 1.42, "dielectric-dependent r²SCAN hybrid": 1.35}, {"member": "Pb", "note": "Its record lists doubts.", "r²SCAN": 0.51, "HSE06": 0.49, "dielectric-dependent r²SCAN hybrid": 0.52}, {"member": "Bi", "note": "Its charge is +1 at the core and +1 in the perfect crystal. Its record lists doubts.", "r²SCAN": 0.39, "HSE06": 0.36, "dielectric-dependent r²SCAN hybrid": 0.39}], "agreement": {"margin": 0.03, "all methods": {"on_each_member's_sign": {"agree": 31, "disagree": 0}, "on_each_pair's_order": {"agree": 419, "disagree": 7, "too_close_to_tell": 39}}, "HSE06 against r²SCAN": {"on_each_member's_sign": {"agree": 31, "disagree": 0}, "on_each_pair's_order": {"agree": 420, "disagree": 7, "too_close_to_tell": 38}, "mean_difference": 0.0574, "mean_absolute_difference_as_percent_of_the_mean_size": 9.0, "mean_absolute_difference_in_changes_between_members_as_percent_of_their_mean_size": 18.2}, "dielectric-dependent r²SCAN hybrid against r²SCAN": {"on_each_member's_sign": {"agree": 31, "disagree": 0}, "on_each_pair's_order": {"agree": 430, "disagree": 1, "too_close_to_tell": 34}, "mean_difference": 0.0174, "mean_absolute_difference_as_percent_of_the_mean_size": 3.8, "mean_absolute_difference_in_changes_between_members_as_percent_of_their_mean_size": 8.6}}}]}